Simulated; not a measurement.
{"material": "amorphous Si₃₉B₂₈Al₂₀Zr₁₃ oxide", "family": "silicate glasses and oxynitrides", "design": {"base": "Si", "second": "Al", "second_percent": 20, "third": "B", "third_percent": 28, "fourth": "Zr", "fourth_percent": 13, "nitrogen": 0}, "nominal_atomic_percent": {"Al": 7.25, "B": 10.14, "O": 63.77, "Si": 14.13, "Zr": 4.71}, "method": "The learned potential PET-MAD-S 1.6 cooled 6 melts of about 101 atoms (starting temperature 4100 to 4300 K) at 110 to 120 K/ps, with its pressure corrected to DFT's, to 45% of their starting temperature, and then to 300 K in a few ps. r²SCAN+rVV10 then relaxed each glass's atoms and volume at 0 K. Springs kept the hot anions from pairing. So fast a quench leaves more disorder than a real glass has, and the composition may really crystallise or unmix. VASP then calculated the cells in r²SCAN+rVV10 at one k-point, without spin. A cell counts as relaxed if no force is over 0.15 eV/Å. A learned potential proposes how the ions follow a strain or a field, and directions in which it slides are pinned. That can leave one cell's modulus a fifth too high. The moduli are Voigt's averages, an upper bound. Neighbours are counted within 1.32 times the cation's usual distance to its three nearest anions, and their means are over the cations. The mean bond length averages each kind of bond's median. The formation energy is from the elements' crystals and molecules, whose runs had their own cutoff and k-meshes, with no correction. The electrons' responses are plain r²SCAN's. The spectrum is of independent electrons on a finer mesh, with the empty bands raised by HSE06's shift. Tauc's line is fitted where α is 30,000 to 200,000 per cm, and no gap is given where it ends well below the cells' lowest transitions. The index is at 633 nm, from ε∞ in a finite field, with that spectrum's dispersion.", "check_against_measurements": {"summary": "Against measurements on dense films and bulk glasses of oxides and oxynitrides, this method's mean error, and its root-mean-square error in a change, were: density 1% low and 5% (45 cases); Young's modulus 18% low and 21% (29 cases); index 1% high and 3% (34 cases); dielectric constant κ 3% low and 37% (76 cases); Tauc gap 13% low and 23% (31 cases, and 1 with no value). Over amorphous materials of all sorts, they were 1% high and 2% for 50 bond lengths, and 1% high and 13% for 53 coordination numbers. No formation energy or thermal conductivity was compared.", "properties": {"density": {"bar": "met", "least_change_taken_as_resolved": "12%"}, "Young's modulus": {"bar": "missed, with an error in a change of 21% (23% among films), against a bar of 11% and 64% for predicting no change", "least_change_taken_as_resolved": "26%"}, "refractive index": {"bar": "missed, with an error in a change of 4.1% among films, against a bar of 3.5% and 19% for predicting no change", "least_change_taken_as_resolved": "7%"}, "dielectric constant κ": {"bar": "missed, with an error in a change of 37% (45% among films), against a bar of 15% and 90% for predicting no change", "least_change_taken_as_resolved": "57%"}, "Tauc gap": {"bar": "missed, with an error in a change of 23%, against a bar of 9% and 39% for predicting no change", "least_change_taken_as_resolved": "26%"}, "mean bond length": {"bar": "missed, with an error in a change of 2.7% among films, against a bar of 2% and 22% for predicting no change", "least_change_taken_as_resolved": "4%"}, "mean coordination number": {"bar": "missed, with an error in a change of 13% (15% among films), against a bar of 10% and 69% for predicting no change", "least_change_taken_as_resolved": "17%"}}}, "density_g_per_cm3": {"mean": 2.666, "standard_error": 0.044, "cells": 6}, "youngs_modulus_gpa": {"mean": 65.137, "standard_error": 4.077, "cells": 5}, "refractive_index": {"mean": 1.587, "standard_error": 0.009, "cells": 4}, "static_dielectric_constant": {"mean": 5.597, "standard_error": 0.14, "cells": 4}, "tauc_gap_ev": {"mean": 5.814, "standard_error": 0.044, "cells": 4}, "mean_coordination": {"mean": 3.986, "standard_error": 0.041, "cells": 6}, "mean_bond_length_angstrom": {"mean": 1.69, "standard_error": 0.008, "cells": 6}, "formation_energy_ev_per_atom": {"mean": -2.964, "standard_error": 0.011, "cells": 6}, "reuss_lower_bound_on_youngs_modulus_gpa": 55.057, "neighbours": {"Al": {"O": {"number": 4.182, "median_distance_angstrom": 1.771}}, "B": {"O": {"number": 3.048, "median_distance_angstrom": 1.369}}, "O": {"Al": {"number": 0.475, "median_distance_angstrom": 1.771}, "B": {"number": 0.488, "median_distance_angstrom": 1.369}, "Si": {"number": 0.889, "median_distance_angstrom": 1.619}, "Zr": {"number": 0.413, "median_distance_angstrom": 2.128}}, "Si": {"O": {"number": 4.0, "median_distance_angstrom": 1.619}}, "Zr": {"O": {"number": 5.714, "median_distance_angstrom": 2.128}}}, "spectrum": {"note": "Near and below the gap it includes the defect states that so fast a quench leaves.", "photon_energy_ev": [4.8, 5.3, 5.8, 6.3, 6.8, 7.3, 7.8, 8.3, 8.8], "epsilon_2": [0.0, 0.0, 0.003, 0.071, 0.329, 0.727, 0.937, 1.127, 1.271]}, "notes_on_the_results": {"remarks": ["Cell 4 gave no elastic constants. They came out unstable, which this method's noise can cause.", "HSE06's highest filled and lowest empty levels at Γ, which may be a defect's, lie 5.72, 5.74, 5.48, 5.94 eV apart in the cells. It puts the six levels on each side of the gap 1.24 eV further apart, on average, than r²SCAN does.", "Tauc's line is fitted to the cells' mean r²SCAN spectrum of independent electrons, raised by that much, where α is 30,000 to 200,000 cm⁻¹. α first reaches 10,000 cm⁻¹ at 6.25 eV and 100,000 cm⁻¹ at 7.05 eV.", "The cells' own indices are 1.586, 1.587, 1.564, 1.609, and those cells' mean density is 2.666 g/cm³."]}, "run_times": ["melt and quench on the learned potential PET-MAD-S 1.6 (with VASP's single points, to correct its pressure), 6 runs (97 to 102 atoms): 4,687 to 6,573 s each on 4 vCPUs (AMD EPYC, Intel Xeon).", "r²SCAN+rVV10 relaxation in VASP, 6 runs (97 to 102 atoms): 284 to 1,100 s each on 16 vCPUs (AMD EPYC, Intel Xeon).", "r²SCAN response to a field in VASP, 4 runs (97 to 102 atoms): 1,317 to 1,697 s each on 16 vCPUs (AMD EPYC).", "r²SCAN response to a field in VASP (again, by damped steps, as the Born charges had missed their sum rule) (102 atoms): 2,266 s on 16 vCPUs (AMD EPYC).", "r²SCAN+rVV10 force constants in VASP, 4 runs (97 to 102 atoms): 572 to 922 s each on 16 vCPUs (AMD EPYC).", "r²SCAN+rVV10 elastic constants in VASP, 5 runs (97 to 102 atoms): 688 to 1,039 s each on 16 vCPUs (AMD EPYC, Intel Xeon).", "HSE06 levels in VASP, 4 runs (97 to 102 atoms): 160 to 218 s each on 16 vCPUs (AMD EPYC).", "r²SCAN optical spectrum in VASP, 4 runs (97 to 102 atoms): 642 to 811 s each on 16 vCPUs (AMD EPYC).", "r²SCAN+rVV10 elastic constants in VASP, with no result: 1,102 s on 16 vCPUs (AMD EPYC)."]}